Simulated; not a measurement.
{"material": "amorphous Ta₅₀Hf₃₅Nb₁₅ oxide", "family": "amorphous high-κ oxides", "design": {"base": "Ta", "second": "Nb", "second_percent": 15, "third": "Hf", "third_percent": 35, "fourth": null, "fourth_percent": 0, "nitrogen": 0}, "nominal_atomic_percent": {"Hf": 10.53, "Nb": 4.51, "O": 69.92, "Ta": 15.04}, "method": "One cell of this glass, which learned potentials quenched from the melt and DFT then relaxed. One cell's values scatter about the glass's. Springs kept the hot anions from pairing. So fast a quench leaves more disorder than a real glass has, and the composition may really crystallise or unmix. VASP then calculated the cells in r²SCAN+rVV10 at one k-point, without spin. A cell counts as relaxed if no force is over 0.15 eV/Å. A learned potential proposes how the ions follow a strain or a field, and directions in which it slides are pinned. That can leave one cell's modulus a fifth too high. The moduli are Voigt's averages, an upper bound. Neighbours are counted within 1.32 times the cation's usual distance to its three nearest anions, and their means are over the cations. The mean bond length averages each kind of bond's median. The formation energy is from the elements' crystals and molecules, whose runs had their own cutoff and k-meshes, with no correction. The electrons' responses are plain r²SCAN's. The spectrum is of independent electrons on a finer mesh, with the empty bands raised by HSE06's shift. Tauc's line is fitted where α is 30,000 to 200,000 per cm, and no gap is given where it ends well below the cells' lowest transitions. The index is at 633 nm, from ε∞ in a finite field, with that spectrum's dispersion.", "check_against_measurements": {"summary": "Against measurements on dense films and bulk glasses of oxides and oxynitrides, this method's mean error, and its root-mean-square error in a change, were: density 1% low and 5% (45 cases); Young's modulus 18% low and 21% (29 cases); index 1% high and 3% (34 cases); dielectric constant κ 3% low and 37% (76 cases); Tauc gap 13% low and 23% (31 cases, and 1 with no value). Over amorphous materials of all sorts, they were 1% high and 2% for 50 bond lengths, and 1% high and 13% for 53 coordination numbers. No formation energy or thermal conductivity was compared.", "properties": {"density": {"bar": "met", "least_change_taken_as_resolved": "12%"}, "Young's modulus": {"bar": "missed, with an error in a change of 21% (23% among films), against a bar of 11% and 64% for predicting no change", "least_change_taken_as_resolved": "26%"}, "refractive index": {"bar": "missed, with an error in a change of 4.1% among films, against a bar of 3.5% and 19% for predicting no change", "least_change_taken_as_resolved": "7%"}, "dielectric constant κ": {"bar": "missed, with an error in a change of 37% (45% among films), against a bar of 15% and 90% for predicting no change", "least_change_taken_as_resolved": "57%"}, "Tauc gap": {"bar": "missed, with an error in a change of 23%, against a bar of 9% and 39% for predicting no change", "least_change_taken_as_resolved": "26%"}, "mean bond length": {"bar": "missed, with an error in a change of 2.7% among films, against a bar of 2% and 22% for predicting no change", "least_change_taken_as_resolved": "4%"}, "mean coordination number": {"bar": "missed, with an error in a change of 13% (15% among films), against a bar of 10% and 69% for predicting no change", "least_change_taken_as_resolved": "17%"}}}, "atoms_in_the_cell": {"Hf": 10, "Nb": 5, "O": 70, "Ta": 15}, "density_g_per_cm3": 7.727, "youngs_modulus_gpa": 106.243, "mean_coordination": 5.933, "mean_bond_length_angstrom": 2.013, "formation_energy_ev_per_atom": -3.215, "static_dielectric_constant": 19.297, "refractive_index": 2.13, "tauc_gap_ev": 4.48, "bulk_modulus_gpa": 95.075, "shear_modulus_gpa": 40.435, "electronic_dielectric_constant": 4.36, "hse06_gap_between_levels_at_gamma_ev": 4.498, "failures": [], "structure_from_the_learned_potential": {"cubic_cell_side_angstrom": 11.145, "positions_angstrom": {"Hf": [[1.858, 10.161, 8.585], [10.432, 6.424, 7.3], [2.613, 7.045, 7.435], [10.623, 3.548, 4.179], [7.835, 9.298, 7.345], [0.107, 6.208, 10.539], [6.522, 7.483, 1.599], [6.752, 2.006, 9.772], [1.018, 0.767, 2.808], [8.829, 0.718, 4.642]], "Nb": [[4.877, 4.818, 11.143], [8.104, 4.071, 1.358], [9.509, 0.725, 8.41], [5.325, 8.186, 4.857], [3.749, 0.516, 0.35]], "O": [[9.413, 9.959, 4.071], [0.214, 10.163, 2.045], [4.358, 9.904, 4.668], [9.843, 7.222, 9.232], [1.567, 8.896, 6.918], [0.272, 1.671, 1.067], [5.359, 1.539, 8.386], [6.828, 9.375, 9.136], [10.135, 4.845, 5.863], [3.146, 2.124, 6.992], [9.422, 7.934, 6.304], [9.337, 4.993, 8.272], [8.072, 2.391, 8.198], [4.851, 1.302, 1.966], [2.97, 5.947, 3.9], [9.456, 10.003, 8.444], [7.614, 7.745, 10.951], [1.821, 8.503, 3.971], [1.889, 6.964, 0.167], [1.524, 3.015, 8.667], [3.305, 10.672, 7.0], [5.2, 7.602, 3.146], [3.694, 9.538, 0.442], [2.594, 0.182, 1.686], [4.493, 6.642, 8.113], [0.807, 4.965, 3.404], [6.304, 9.402, 1.178], [5.762, 6.563, 5.754], [8.841, 2.761, 5.151], [3.079, 0.078, 9.72], [0.654, 0.253, 7.487], [10.622, 7.612, 0.743], [1.713, 0.03, 4.623], [10.77, 1.357, 9.694], [5.513, 3.137, 10.945], [1.79, 2.668, 2.981], [8.127, 2.804, 0.077], [8.642, 0.131, 6.55], [6.592, 5.305, 9.495], [3.591, 4.682, 9.785], [2.958, 8.405, 9.038], [7.467, 7.176, 7.957], [10.464, 1.497, 3.73], [5.227, 4.049, 7.66], [3.625, 7.893, 5.86], [0.988, 6.572, 6.026], [9.168, 5.402, 11.086], [2.738, 5.0, 6.976], [3.63, 4.625, 1.4], [10.35, 2.312, 7.306], [7.186, 8.724, 5.288], [0.962, 2.936, 5.464], [6.876, 3.305, 2.634], [4.348, 3.434, 3.828], [7.309, 4.645, 6.497], [0.53, 4.294, 10.965], [0.701, 9.685, 10.183], [9.525, 4.044, 2.512], [8.092, 0.506, 9.772], [6.633, 5.424, 1.085], [0.933, 6.383, 8.61], [7.206, 0.797, 3.595], [10.53, 7.252, 3.846], [4.865, 6.927, 0.144], [6.122, 10.382, 6.923], [5.831, 0.389, 10.831], [5.318, 1.496, 5.271], [8.963, 10.052, 0.392], [7.973, 7.507, 2.947], [2.732, 2.152, 11.091]], "Ta": [[0.885, 2.484, 10.705], [7.179, 10.068, 10.794], [8.997, 8.22, 4.369], [3.359, 7.952, 10.816], [1.125, 2.035, 7.047], [8.171, 6.397, 9.802], [1.211, 6.724, 4.207], [4.896, 0.605, 6.847], [2.862, 4.208, 3.083], [8.804, 3.681, 6.892], [2.561, 9.672, 5.338], [10.713, 9.429, 0.515], [3.454, 3.756, 8.04], [5.725, 2.006, 3.391], [6.063, 5.85, 7.49]]}}, "structure_relaxed_by_dft": {"cubic_cell_side_angstrom": 10.934, "positions_angstrom": {"Hf": [[1.576, 9.952, 8.518], [10.433, 6.269, 7.015], [2.819, 6.639, 7.263], [10.495, 3.637, 3.903], [7.709, 9.059, 7.308], [0.264, 5.957, 10.285], [6.412, 7.487, 1.766], [6.509, 2.157, 9.519], [0.876, 0.778, 2.575], [8.703, 0.813, 4.711]], "Nb": [[4.574, 4.719, 10.527], [8.013, 4.024, 1.204], [9.303, 0.749, 8.169], [5.173, 8.373, 5.193], [3.659, 0.418, 0.582]], "O": [[9.584, 9.905, 4.398], [0.029, 9.914, 2.094], [4.077, 10.004, 4.812], [9.85, 7.066, 8.999], [1.088, 8.736, 6.643], [0.368, 1.417, 0.766], [4.879, 1.484, 8.025], [6.522, 9.099, 9.003], [9.828, 4.869, 5.504], [3.173, 1.988, 6.204], [9.253, 7.796, 6.39], [9.355, 4.82, 7.929], [7.858, 2.423, 7.89], [4.946, 0.897, 2.005], [3.202, 5.771, 3.711], [9.236, 9.785, 8.424], [7.689, 7.819, 0.002], [1.691, 8.568, 3.705], [2.035, 6.828, 10.89], [1.665, 2.603, 8.05], [2.908, 10.534, 6.96], [5.323, 7.688, 3.521], [3.5, 9.452, 10.855], [2.618, 10.844, 2.018], [4.187, 6.207, 8.957], [0.938, 5.12, 3.161], [5.935, 9.316, 1.097], [5.097, 7.011, 6.642], [8.406, 2.89, 4.809], [2.314, 0.54, 9.636], [0.334, 0.198, 7.427], [10.49, 7.296, 0.776], [1.409, 0.362, 4.81], [10.449, 1.633, 9.352], [5.5, 3.271, 0.093], [1.46, 2.758, 2.851], [7.972, 2.838, 10.718], [8.171, 0.025, 6.511], [6.516, 5.439, 9.666], [3.156, 3.77, 9.559], [2.9, 8.294, 8.516], [7.365, 6.914, 7.944], [10.249, 1.579, 3.643], [5.389, 3.794, 8.488], [3.173, 7.754, 5.516], [1.306, 6.067, 5.911], [9.179, 5.219, 10.729], [3.702, 4.768, 6.874], [3.401, 4.65, 1.117], [9.999, 2.04, 6.602], [7.143, 8.397, 5.303], [0.974, 3.213, 5.345], [6.918, 3.093, 2.472], [4.25, 3.13, 3.468], [6.904, 4.649, 6.486], [0.724, 4.036, 10.575], [0.522, 9.409, 10.115], [9.539, 4.029, 2.204], [7.726, 0.551, 9.401], [6.976, 5.575, 1.408], [1.139, 6.088, 8.366], [7.234, 0.553, 3.487], [10.534, 7.118, 4.125], [4.83, 6.753, 0.414], [5.714, 9.824, 6.71], [5.548, 0.529, 10.502], [5.567, 1.477, 5.216], [8.68, 10.115, 0.437], [8.068, 7.879, 2.826], [2.872, 2.089, 0.497]], "Ta": [[1.194, 2.244, 10.246], [6.937, 9.988, 10.573], [9.017, 8.177, 4.416], [3.516, 7.704, 10.305], [1.132, 1.709, 6.36], [8.18, 6.476, 9.767], [1.552, 6.681, 4.139], [4.629, 0.427, 6.436], [2.822, 4.107, 2.799], [8.578, 3.661, 6.583], [2.112, 9.537, 5.29], [10.296, 9.132, 0.6], [3.606, 3.12, 7.771], [5.807, 1.845, 3.284], [5.904, 5.641, 7.736]]}}, "run_times": ["melt and quench on the learned potential PET-MAD-S 1.6 (with VASP's single points, to correct its pressure), 6 runs (100 to 103 atoms): 8,158 to 10,498 s each on 4 vCPUs (AMD EPYC).", "r²SCAN+rVV10 relaxation in VASP, 6 runs (100 to 103 atoms): 581 to 3,991 s each on 16 vCPUs (AMD EPYC, Intel Xeon).", "r²SCAN response to a field in VASP, 4 runs (100 to 103 atoms): 1,042 to 2,178 s each on 16 vCPUs (AMD EPYC, Intel Xeon).", "r²SCAN+rVV10 force constants in VASP, 4 runs (100 to 103 atoms): 520 to 945 s each on 16 vCPUs (AMD EPYC, Intel Xeon).", "r²SCAN+rVV10 elastic constants in VASP, 6 runs (100 to 103 atoms): 823 to 2,388 s each on 16 vCPUs (AMD EPYC).", "HSE06 levels in VASP, 4 runs (100 to 103 atoms): 221 to 449 s each on 16 vCPUs (AMD EPYC).", "r²SCAN optical spectrum in VASP, 4 runs (100 to 103 atoms): 493 to 650 s each on 16 vCPUs (AMD EPYC, Intel Xeon)."]}